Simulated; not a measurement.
{"formula": "LaFeGe", "space_group": "P4/nmm", "property": "electric field gradients and quadrupole couplings", "method": {"name": "r²SCAN", "program": "dft", "known_error": "In our tests on 74 crystals, none a known magnet or with a U, 83 quadrupole couplings lay typically 10% from the measured ones, but small ones can be far off, and in four salts with nearly degenerate d orbitals Fe's Mössbauer splittings were mostly 1.6 to 3 times too large."}, "notes": ["The gradients are for atoms at rest. Vzz is the tensor's principal value of largest size. A coupling is the size of eQVzz/h, for the isotope's tabulated quadrupole moment Q (Stone, IAEA, INDC(NDS)-0833, 2021).", "The gradients are those of the magnetic state, whose order, uneven filling of the orbitals or slight distortion can give a site a gradient or an asymmetry that the structure's symmetry forbids. Where it makes a site's atoms differ, the largest is given. An NQR line leaves out the hyperfine field of that order, which would split it.", "The remaining notes are on the crystal's structure and ground state.", "r²SCAN puts the magnetic metals Cr, Fe and Co too low in energy beside many of their compounds, so one that has been made can seem unstable, most of all where that element is among its competing phases.", "r²SCAN can give a metal moments that are too large, or that the real one lacks, and can choose the wrong order."], "caution": "Some of these results are doubtful; see the notes after them.", "structure": {"origin_choice": 2, "cell": {"a": 4.291, "c": 7.02}, "sites": [["La", "2c", 0.25, 0.25, 0.3195], ["Fe", "2a", 0.75, 0.25, 0], ["Ge", "2c", 0.25, 0.25, 0.8115]], "relaxed_in": "r²SCAN", "starting_structure": "a calculated one from the Alexandria database"}, "values": {"sites": {"La": {"Vzz_1e21_V_per_m2": 4.39, "asymmetry": 0.39, "Vzz_axis": "along c (towards a neighbouring Ge)", "isotope": "139La", "quadrupole_coupling_size_MHz": 21.9, "highest_NQR_line_MHz": 4.61}, "Fe": {"Vzz_1e21_V_per_m2": 1.05, "asymmetry": 0.08}, "Ge": {"Vzz_1e21_V_per_m2": 1.75, "asymmetry": 0.07, "isotope": "73Ge", "quadrupole_coupling_size_MHz": 8.28, "highest_NQR_line_MHz": 1.38}}}, "ground_state": {"method": "r²SCAN", "program": "dft", "energy_above_hull_meV_per_atom": 147, "magnetic_order": "antiferromagnetic"}, "notes_on_the_results": {"notes": ["At Fe and Ge, a coarser mesh of k-points may change the gradient by up to a quarter, or by 0.04 × 10²¹ V/m² where it is small.", "The remaining notes are on the crystal's structure and ground state.", "In its magnetic order, a distortion strains the crystal by up to 0.7%, which is averaged out in the structure that is given."]}, "run_times": {"this_property": ["r²SCAN single point with electric field gradients, 2 runs (12 atoms, spin-polarised): 28 s (336 k-points) and 82 s (784 k-points) on 16 vCPUs (AMD EPYC)."]}}